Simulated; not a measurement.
{"formula": "BaLaGa3O7", "space_group": "Cmm2", "property": "lattice thermal conductivity", "of": {"temperature_K": 300}, "method": {"name": "the phonons' Boltzmann equation with three-phonon, four-phonon and isotope scattering, and wave-like tunnelling between branches, on forces from r²SCAN", "program": "The DFT code, phono3py 4.13 and FourPhonon 1.3, with our own scripts for the force constants", "known_error": "In our test of r²SCAN near 300 K on 44 crystals that are bonded in three dimensions, it lay typically 13% above single crystals' measured values and 50% above polycrystals', and one in ten was off by a factor of 2."}, "notes": ["The crystal is taken as perfectly ordered, and any mixing of its elements on one kind of site, as in a solid solution, would usually lower the conductivity, and greatly if their masses differ widely.", "The conductivity is a mean over directions, for the perfect lattice as it is at 0 K, whether or not that survives to this temperature.", "The force constants were fitted to the forces in 70 randomly displaced supercells, with Born charges found by perturbation theory with r²SCAN.", "The strongest bonds set the cubic forces' share, which says little of a loosely held atom.", "The carriers' medians are weighted by the heat that each mode carries, and that of the free path needn't be the product of the other two. These medians follow whichever modes still carry the heat, so more scattering can raise them.", "Branches are counted from the lowest at each wavevector.", "The phonons' mesh has 162 wavevectors, and a listed mode's share of the heat is that of all its equivalent wavevectors together. The modes nearest Γ also stand for the longer waves that the mesh misses, so their shares, and those of the lowest frequencies, depend on the mesh. The four-phonon rates are sampled at random, so the lifetime and share of a mode that is scattered mostly that way can be far off.", "Tunnelling between branches is in the conductivity, and is left out of the shares of the heat and of the medians.", "An element's sites are numbered in the order in which the structure lists them.", "Wavevectors q are in the reciprocal axes of the conventional cell.", "The remaining notes are on the crystal's structure and ground state.", "The gap in r²SCAN is typically 20 to 30% too narrow, by our tests."], "structure": {"cell": {"a": 11.473, "b": 11.628, "c": 5.42}, "sites": [["Ba", "4e", 0, 0.1625, 0], ["La", "4d", 0.3384, 0, 0.0168], ["Ga", "4c", 0.25, 0.25, 0.498], ["Ga", "4d", 0.1488, 0, 0.4743], ["Ga", "4e", 0, 0.3609, 0.5368], ["O", "2a", 0, 0, 0.3565], ["O", "2b", 0, 0.5, 0.7061], ["O", "4d", 0.1596, 0, 0.8051], ["O", "4e", 0, 0.3748, 0.2037], ["O", "8f", 0.1274, 0.2955, 0.6927], ["O", "8f", 0.2166, 0.123, 0.3021]], "relaxed_in": "r²SCAN", "starting_structure": "a calculated one from the Alexandria database"}, "values": {"conductivity_W_per_m_K": 1.7, "conductivity_by_axis_W_per_m_K": {"a": 1.9, "b": 1.7, "c": 1.6}, "isotopically_pure_conductivity_W_per_m_K": 1.7, "conductivity_in_100_nm_grains_W_per_m_K": 1.5, "conductivity_by_axis_within_one_100_nm_grain_W_per_m_K": {"a": 1.6, "b": 1.5, "c": 1.3}, "frequency_below_which_heat_is_carried_in_100_nm_grains_cm-1": {"50%": 58, "90%": 351}, "percent_of_heat_by_the_lowest_three_branches_in_100_nm_grains": 51, "lattice_thermal_diffusivity_mm2_per_s": 0.81, "isochoric_heat_capacity_MJ_per_m3_K": 2.16, "heat_carriers": {"median_free_path_nm": 15, "median_speed_km_per_s": 2.4, "median_lifetime_ps": 5.2, "percent_of_heat_capacity_that_carries_half_the_heat": 0.63}, "frequency_below_which_heat_is_carried_cm-1": {"50%": 49, "90%": 318}, "percent_of_heat_by_frequency_cm-1": {"0 to 50": 52, "50 to 100": 21, "100 to 150": 8, "150 to 200": 3, "200 to 250": 3, "250 to 300": 2, "300 to 350": 3, "350 to 400": 4, "over 400": 5}, "percent_of_heat_by_branch": {"1": 16, "2": 41, "3": 3, "4": 6, "5": 4, "6": 1, "7 to 72": 30}, "modes_that_carry_the_most_heat": [{"branch": 2, "at": "q = (0, 1/3, 1/9)", "equivalent_wavevectors": 4, "frequency_cm-1": 34, "speed_km_per_s": 2.8, "lifetime_ps": 25, "percent_of_heat": 7.0}, {"branch": 2, "at": "q = (1/3, 0, 1/9)", "equivalent_wavevectors": 4, "frequency_cm-1": 35, "speed_km_per_s": 2.8, "lifetime_ps": 24, "percent_of_heat": 6.7}, {"branch": 1, "at": "q = (1/3, 0, 0)", "equivalent_wavevectors": 2, "frequency_cm-1": 26, "speed_km_per_s": 2.6, "lifetime_ps": 30, "percent_of_heat": 5.0}, {"branch": 2, "at": "q = (1/3, 0, 0)", "equivalent_wavevectors": 2, "frequency_cm-1": 28, "speed_km_per_s": 2.9, "lifetime_ps": 17, "percent_of_heat": 3.4}, {"branch": 2, "at": "q = (0, 1/3, 0)", "equivalent_wavevectors": 2, "frequency_cm-1": 26, "speed_km_per_s": 2.5, "lifetime_ps": 23, "percent_of_heat": 3.3}, {"branch": 2, "at": "q = (0, 0, 1/9)", "equivalent_wavevectors": 2, "frequency_cm-1": 20, "speed_km_per_s": 2.8, "lifetime_ps": 27, "percent_of_heat": 3.1}, {"branch": 1, "at": "q = (1/3, 1/3, 1/9)", "equivalent_wavevectors": 8, "frequency_cm-1": 41, "speed_km_per_s": 2.4, "lifetime_ps": 7.9, "percent_of_heat": 3.0}, {"branch": 2, "at": "q = (1/3, 1/3, 1/9)", "equivalent_wavevectors": 8, "frequency_cm-1": 44, "speed_km_per_s": 2.4, "lifetime_ps": 7.5, "percent_of_heat": 2.9}], "heat_capacity_weighted_anharmonic_linewidth_percent_of_frequency": 3.8, "cubic_forces_at_classical_thermal_displacements_percent_of_harmonic": 17, "four_phonon_percent_of_heat_carrying_phonons_scattering": 16, "tunnelling_percent_of_conductivity": 28}, "ground_state": {"method": "r²SCAN", "program": "dft", "energy_above_hull_meV_per_atom": 0, "magnetic_order": "none"}, "notes_on_the_results": {"notes": ["The conductivity would be 28% higher without four-phonon scattering, and unchanged in the relaxation-time approximation.", "Our own correction for the longest sound waves, which phono3py's mesh samples poorly, gives 14% of the conductivity.", "The grains' walls are taken to scatter every phonon. The conductivity in grains includes 0.48 W/(m K) of tunnelling, which was calculated again with the walls' scattering added to the modes' widths. The values by axis within one grain include tunnelling.", "Tunnelling isn't calculated again for the mean values without four-phonon scattering and with one isotope of each element, but is held at 0.48 W/(m K).", "By the fitted force constants, the lowest optical mode at Γ is 54 cm⁻¹, with 62% of its kinetic energy on La and 22% on Ba; and the lowest mode of the waves that double the cell, at q = (1, 0, 1/2), is 41 cm⁻¹, with 43% of its kinetic energy on O (25% on O5), 35% on La and 19% on Ga (13% on Ga2). A mode can be low because its atoms are heavy, so these shares needn't show which atom is held most loosely.", "A separate calculation of its harmonic spectrum, by frozen waves, found no imaginary mode at its own wavevectors."]}, "run_times": {"this_property": ["Drawing of randomly displaced supercells: 3 s on 4 vCPUs (AMD EPYC).", "r²SCAN single point, 74 runs: from 7 s (72 atoms, 4 k-points) to 37 s (120 atoms, 2×2×2 k-mesh) on 16 vCPUs (AMD EPYC), summing to 19 min.", "r²SCAN DFPT permittivity and Born charges with their ground state (24 atoms, 24 k-points, further k-points of its own for the field's response): 22 s on 16 vCPUs (AMD EPYC).", "phono3py and FourPhonon, phonon Boltzmann transport with three-phonon scattering and randomly sampled four-phonon processes, after a fit of force constants to given forces (24 atoms, 162 three-phonon q-points): 5.5 min on 16 vCPUs (AMD EPYC).", "Together these used 6.7 vCPU-hours."]}}